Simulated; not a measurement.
{"formula": "Ba6TeSe3S2", "space_group": "C2/m", "property": "infrared spectrum", "method": {"name": "r²SCAN+rVV10, from the harmonic vibrations at Γ and the Born charges, with the response to a field in r²SCAN", "program": "dft", "known_error": "In our tests of r²SCAN on 200 measured infrared and Raman lines of 41 crystals, half of the frequencies were within 1.6% and nine in ten within 7%, soft ones worst, but no intensity was compared with a measurement."}, "notes": ["By symmetry, the optical modes are 10Ag + 5Bg, seen in Raman spectra alone; and 6Au + 12Bu, seen in infrared spectra alone.", "Only a few kinds of bond are examined in naming a mode's motion, so it may also stretch others.", "The lines are at their harmonic, transverse frequencies. Stability away from Γ wasn't calculated. Intensities are areas, averaged over directions and for a mole of the formula as it's written. A relative one has the largest as 100, and is null where symmetry forbids the line. Brackets give the direction of the field that is absorbed. Only the main shares of the kinetic energy are given.", "The values leave out spin–orbit coupling.", "The remaining notes are on the crystal's structure and ground state.", "The gap in r²SCAN+rVV10 is typically 20 to 30% too narrow, by our tests.", "With spin–orbit coupling a gap in r²SCAN+rVV10 is usually too narrow, so it needn't be nearer the real one than the gap without."], "caution": "Some of these results are doubtful; see the notes after them.", "structure": {"cell": {"a": 20.36, "b": 4.671, "c": 9.36, "beta": 103.25}, "sites": [["Ba", "4i", 0.1692, 0, 0.5786], ["Ba", "4i", 0.1714, 0, 0.0923], ["Ba", "4i", 0.4971, 0, 0.7367], ["Te", "2a", 0, 0, 0], ["Se", "2c", 0, 0, 0.5], ["Se", "4i", 0.3349, 0, 0.169], ["S", "4i", 0.3315, 0, 0.6632]], "relaxed_in": "r²SCAN+rVV10", "starting_structure": "a calculated one from the Alexandria database"}, "values": {"infrared_active_lines": 18, "strongest_line_cm-1": 143, "its_intensity_km_per_mol": 419, "total_intensity_km_per_mol": 2945, "highest_polar_longitudinal_frequency_cm-1": 216, "lines": [{"frequency_cm-1": 44, "symmetry": "Au (∥ b)", "relative_intensity": 1, "raman_active": false, "kinetic_energy": "Ba 63%, Te 21%"}, {"frequency_cm-1": 44, "symmetry": "Bu (⊥ b)", "relative_intensity": 0, "raman_active": false, "kinetic_energy": "Ba 62%, Te 20%, Se 16%"}, {"frequency_cm-1": 50, "symmetry": "Bg", "relative_intensity": null, "raman_active": true, "kinetic_energy": "Ba 75%, Se 20%"}, {"frequency_cm-1": 51, "symmetry": "Ag", "relative_intensity": null, "raman_active": true, "kinetic_energy": "Ba 75%, Se 20%"}, {"frequency_cm-1": 62, "symmetry": "Ag", "relative_intensity": null, "raman_active": true, "kinetic_energy": "Ba 94%"}, {"frequency_cm-1": 62, "symmetry": "Bu (⊥ b)", "relative_intensity": 2, "raman_active": false, "kinetic_energy": "Ba 66%, Te 20%"}, {"frequency_cm-1": 66, "symmetry": "Au (∥ b)", "relative_intensity": 1, "raman_active": false, "kinetic_energy": "Ba 98%"}, {"frequency_cm-1": 66, "symmetry": "Bg", "relative_intensity": null, "raman_active": true, "kinetic_energy": "Ba 97%"}, {"frequency_cm-1": 77, "symmetry": "Ag", "relative_intensity": null, "raman_active": true, "kinetic_energy": "Ba 92%"}, {"frequency_cm-1": 89, "symmetry": "Bg", "relative_intensity": null, "raman_active": true, "kinetic_energy": "Ba 97%"}, {"frequency_cm-1": 91, "symmetry": "Bu (⊥ b)", "relative_intensity": 22, "raman_active": false, "kinetic_energy": "Ba 90%"}, {"frequency_cm-1": 98, "symmetry": "Au (∥ b)", "relative_intensity": 76, "raman_active": false, "kinetic_energy": "Se 78%, Ba 21%", "motion": "stretches Ba–Se"}, {"frequency_cm-1": 99, "symmetry": "Bu (⊥ b)", "relative_intensity": 59, "raman_active": false, "kinetic_energy": "Se 65%, Ba 30%", "motion": "stretches Ba–Se"}, {"frequency_cm-1": 101, "symmetry": "Bg", "relative_intensity": null, "raman_active": true, "kinetic_energy": "Se 74%, Ba 26%", "motion": "stretches Ba–Se"}, {"frequency_cm-1": 105, "symmetry": "Ag", "relative_intensity": null, "raman_active": true, "kinetic_energy": "Se 56%, Ba 43%", "motion": "stretches Ba–Se"}, {"frequency_cm-1": 106, "symmetry": "Au (∥ b)", "relative_intensity": 0, "raman_active": false, "kinetic_energy": "Te 64%, Se 22%"}, {"frequency_cm-1": 106, "symmetry": "Bu (⊥ b)", "relative_intensity": 56, "raman_active": false, "kinetic_energy": "Ba 50%, Se 46%", "motion": "stretches Ba–Se"}, {"frequency_cm-1": 107, "symmetry": "Bu (⊥ b)", "relative_intensity": 68, "raman_active": false, "kinetic_energy": "Ba 47%, Se 40%", "motion": "stretches Ba–Se"}, {"frequency_cm-1": 108, "symmetry": "Ag", "relative_intensity": null, "raman_active": true, "kinetic_energy": "Ba 93%"}, {"frequency_cm-1": 115, "symmetry": "Bu (⊥ b)", "relative_intensity": 18, "raman_active": false, "kinetic_energy": "Te 42%, Se 36%, Ba 16%"}, {"frequency_cm-1": 118, "symmetry": "Bu (⊥ b)", "relative_intensity": 7, "raman_active": false, "kinetic_energy": "Te 59%, Ba 26%"}, {"frequency_cm-1": 119, "symmetry": "Ag", "relative_intensity": null, "raman_active": true, "kinetic_energy": "Ba 77%, Se 17%"}, {"frequency_cm-1": 122, "symmetry": "Ag", "relative_intensity": null, "raman_active": true, "kinetic_energy": "Se 60%, Ba 36%", "motion": "stretches Ba–Se"}, {"frequency_cm-1": 131, "symmetry": "Bu (⊥ b)", "relative_intensity": 44, "raman_active": false, "kinetic_energy": "Ba 45%, Se 43%", "motion": "stretches Ba–Se"}, {"frequency_cm-1": 133, "symmetry": "Ag", "relative_intensity": null, "raman_active": true, "kinetic_energy": "Ba 82%"}, {"frequency_cm-1": 134, "symmetry": "Au (∥ b)", "relative_intensity": 53, "raman_active": false, "kinetic_energy": "Se 64%, Ba 32%", "motion": "stretches Ba–Se"}, {"frequency_cm-1": 138, "symmetry": "Bu (⊥ b)", "relative_intensity": 49, "raman_active": false, "kinetic_energy": "Se 68%, Ba 25%", "motion": "stretches Ba–Se"}, {"frequency_cm-1": 143, "symmetry": "Au (∥ b)", "relative_intensity": 100, "raman_active": false, "kinetic_energy": "S 92%", "motion": "stretches Ba–S"}, {"frequency_cm-1": 146, "symmetry": "Bg", "relative_intensity": null, "raman_active": true, "kinetic_energy": "S 95%", "motion": "stretches Ba–S"}, {"frequency_cm-1": 164, "symmetry": "Bu (⊥ b)", "relative_intensity": 85, "raman_active": false, "kinetic_energy": "S 79%", "motion": "stretches Ba–S"}, {"frequency_cm-1": 170, "symmetry": "Ag", "relative_intensity": null, "raman_active": true, "kinetic_energy": "S 85%", "motion": "stretches Ba–S"}, {"frequency_cm-1": 181, "symmetry": "Bu (⊥ b)", "relative_intensity": 61, "raman_active": false, "kinetic_energy": "S 84%", "motion": "stretches Ba–S"}, {"frequency_cm-1": 187, "symmetry": "Ag", "relative_intensity": null, "raman_active": true, "kinetic_energy": "S 89%", "motion": "stretches Ba–S"}]}, "ground_state": {"method": "r²SCAN+rVV10", "program": "dft", "energy_above_hull_meV_per_atom": 25, "magnetic_order": "none"}, "notes_on_the_results": {"notes": ["The second strongest line, at 164 cm⁻¹, is 85% as strong as the strongest, so a small error could make them change places.", "The Born charges, as means over directions and each element's atoms, are 2.55 for Ba, −2.38 for Te, −2.54 for Se and −2.64 for S."]}, "run_times": {"this_property": ["r²SCAN+rVV10 finite-difference Γ-point phonons with their ground state (12 atoms, 36 k-points): 76 s on 16 vCPUs (AMD EPYC).", "r²SCAN DFPT permittivity and Born charges with their ground state (12 atoms, 36 k-points, further k-points of its own for the field's response): 44 s on 16 vCPUs (AMD EPYC).", "Together these used 32 vCPU-minutes."]}}